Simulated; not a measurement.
{"series": "Crystals in P6_3/mmc with 2+6 Os and 4 X in the primitive cell (further candidates)", "what_changes": "the element X, and at times its site or the structure's type", "about": "These values are gathered from the members' own records, and the series may have further members that aren't given here. A pair of members is compared in the methods that have both. The methods disagree on it if two put it in opposite orders, each by more than any stated margin, and it's otherwise too close to tell if one is within that margin. Signs are counted likewise. A percentage is null where the mean size is within the margin. Agreement between methods doesn't show that they're right.", "quantities": [{"quantity": "the mean ρλ at 295 K, in 1e-16 Ω m²", "methods_and_checks": ["Plane-wave PAW DFT, on perfect crystals, each at its functional's own 0 K lattice."], "members": [{"member": "ScOs2 (space group P6_3/mmc)", "note": "In HSE06 the program warned of a possible lower state, with a gap or unpaired spins, though true metals can get that warning too. A search of the primitive cell found none.", "r²SCAN": 10.7, "PBEsol": 10.3, "RPBE": 10.8, "r²SCAN with spin–orbit coupling": 12.3, "LAK": 10.9, "TASK": 10.9, "HSE06": 11.6}, {"member": "YOs2 (space group P6_3/mmc)", "note": "In r²SCAN, PBEsol, RPBE and r²SCAN with spin–orbit coupling the program warned that its phonons hadn't converged with their meshes. Its lattice has imaginary harmonic phonons at 295 K in r²SCAN, of up to 2.7i meV. Whether the real crystal keeps this structure wasn't calculated. In HSE06 the program warned of a possible lower state, with a gap or unpaired spins, though true metals can get that warning too. A search of the primitive cell found one 0.23 meV an atom lower, with moments of up to 0.12 µB. All other HSE06 values here are of the higher state. In HSE06 the lower one's mean ρλ is 13.2e-16 Ω m², or 1.09 times the higher one's. Hybrids tend to overstate metals' magnetism, and no finer mesh was tried, so the real crystal may have no such state.", "r²SCAN": 10.5, "PBEsol": 9.81, "RPBE": 10.3, "r²SCAN with spin–orbit coupling": 13.0, "LAK": 10.6, "TASK": 10.7, "HSE06": 12.2}, {"member": "LuOs2 (space group P6_3/mmc)", "note": "In HSE06 the program warned of a possible lower state, with a gap or unpaired spins, though true metals can get that warning too. A search of the primitive cell found none.", "r²SCAN": 10.6, "PBEsol": 10.2, "RPBE": 10.7, "r²SCAN with spin–orbit coupling": 12.9, "LAK": 10.8, "TASK": 10.8, "HSE06": 11.4}], "agreement": {"margin": 0.05, "all methods": {"on_each_member's_sign": {"agree": 3, "disagree": 0}, "on_each_pair's_order": {"agree": 0, "disagree": 3}}, "PBEsol against r²SCAN": {"on_each_member's_sign": {"agree": 3, "disagree": 0}, "on_each_pair's_order": {"agree": 3, "disagree": 0}, "mean_difference": -0.497, "mean_absolute_difference_as_percent_of_the_mean_size": 4.7, "mean_absolute_difference_in_changes_between_members_as_percent_of_their_mean_size": 145.0}, "RPBE against r²SCAN": {"on_each_member's_sign": {"agree": 3, "disagree": 0}, "on_each_pair's_order": {"agree": 3, "disagree": 0}, "mean_difference": 0.0, "mean_absolute_difference_as_percent_of_the_mean_size": 1.3, "mean_absolute_difference_in_changes_between_members_as_percent_of_their_mean_size": 150.0}, "r²SCAN with spin–orbit coupling against r²SCAN": {"on_each_member's_sign": {"agree": 3, "disagree": 0}, "on_each_pair's_order": {"agree": 0, "disagree": 3}, "mean_difference": 2.13, "mean_absolute_difference_as_percent_of_the_mean_size": 20.1, "mean_absolute_difference_in_changes_between_members_as_percent_of_their_mean_size": 450.0}, "LAK against r²SCAN": {"on_each_member's_sign": {"agree": 3, "disagree": 0}, "on_each_pair's_order": {"agree": 3, "disagree": 0}, "mean_difference": 0.167, "mean_absolute_difference_as_percent_of_the_mean_size": 1.6, "mean_absolute_difference_in_changes_between_members_as_percent_of_their_mean_size": 50.0}, "TASK against r²SCAN": {"on_each_member's_sign": {"agree": 3, "disagree": 0}, "on_each_pair's_order": {"agree": 3, "disagree": 0}, "mean_difference": 0.2, "mean_absolute_difference_as_percent_of_the_mean_size": 1.9, "mean_absolute_difference_in_changes_between_members_as_percent_of_their_mean_size": 0.0}, "HSE06 against r²SCAN": {"on_each_member's_sign": {"agree": 3, "disagree": 0}, "on_each_pair's_order": {"agree": 1, "disagree": 2}, "mean_difference": 1.13, "mean_absolute_difference_as_percent_of_the_mean_size": 10.7, "mean_absolute_difference_in_changes_between_members_as_percent_of_their_mean_size": 450.0}}}, {"quantity": "the bulk's mean phonon-limited resistivity at 295 K, in µΩ cm", "methods_and_checks": ["Plane-wave PAW DFT, on perfect crystals, each at its functional's own 0 K lattice. The linearised Boltzmann equation was solved with harmonic phonons and their couplings from density-functional perturbation theory. It leaves out thermal expansion, anharmonicity, defects, and scattering by other electrons or by spins. A mean resistivity is that of the mean conductivity. A mean free path is the Fermi surface's ρλ over the resistivity, unless it's weighted by the current. This method missed its lab check. At room temperature the main method differed from the measured phonon-limited resistivities of 10 compounds by a factor of 1.6 on average (7 too low). Studies of one compound can differ by 70%. It differed from 16 less certain values, most of which include defects' resistance, by a factor of 1.9 on average (15 too low)."], "members": [{"member": "ScOs2 (space group P6_3/mmc)", "note": "By 295 K its mean free path is as short as 1.3 nm, or a few atomic spacings, where the Boltzmann equation is unreliable.", "r²SCAN": 64.3, "PBEsol": 54.4, "RPBE": 63.9, "r²SCAN with spin–orbit coupling": 97.7}, {"member": "YOs2 (space group P6_3/mmc)", "note": "In r²SCAN, PBEsol, RPBE and r²SCAN with spin–orbit coupling the program warned that its phonons hadn't converged with their meshes. Its lattice has imaginary harmonic phonons at 295 K in r²SCAN, of up to 2.7i meV. Whether the real crystal keeps this structure wasn't calculated. By 295 K its mean free path is as short as 1 nm, or a few atomic spacings, where the Boltzmann equation is unreliable.", "PBEsol": 68.1, "RPBE": 88.4, "r²SCAN with spin–orbit coupling": 124.0}, {"member": "LuOs2 (space group P6_3/mmc)", "note": "By 295 K its mean free path is as short as 1.2 nm, or a few atomic spacings, where the Boltzmann equation is unreliable.", "r²SCAN": 78.9, "PBEsol": 62.1, "RPBE": 76.0, "r²SCAN with spin–orbit coupling": 112.0}], "agreement": {"margin": 0.05, "all methods": {"on_each_member's_sign": {"agree": 3, "disagree": 0}, "on_each_pair's_order": {"agree": 3, "disagree": 0}}, "RPBE against PBEsol": {"on_each_member's_sign": {"agree": 3, "disagree": 0}, "on_each_pair's_order": {"agree": 3, "disagree": 0}, "mean_difference": 14.6, "mean_absolute_difference_as_percent_of_the_mean_size": 23.7, "mean_absolute_difference_in_changes_between_members_as_percent_of_their_mean_size": 78.8}, "r²SCAN with spin–orbit coupling against PBEsol": {"on_each_member's_sign": {"agree": 3, "disagree": 0}, "on_each_pair's_order": {"agree": 3, "disagree": 0}, "mean_difference": 49.7, "mean_absolute_difference_as_percent_of_the_mean_size": 80.8, "mean_absolute_difference_in_changes_between_members_as_percent_of_their_mean_size": 92.0}, "r²SCAN against PBEsol": {"on_each_member's_sign": {"agree": 2, "disagree": 0}, "on_each_pair's_order": {"agree": 1, "disagree": 0}, "mean_difference": 13.4, "mean_absolute_difference_as_percent_of_the_mean_size": 22.9, "mean_absolute_difference_in_changes_between_members_as_percent_of_their_mean_size": 89.6}}}, {"quantity": "the mean resistivity of a 10 nm square line with diffuse walls at 295 K, in µΩ cm", "methods_and_checks": ["Plane-wave PAW DFT, on perfect crystals, each at its functional's own 0 K lattice. Each film or square line is a flawless single crystal at 295 K, with the bulk's bands, and with walls that are assumed to scatter every electron diffusely. Grain boundaries, liners, surface states and confinement are left out, so the narrowest widths only show that model's limit. It's solved in the relaxation-time approximation, in which each state takes the transport time of the nearest patch of the Fermi surface in the bulk's full Boltzmann solution for scattering by phonons. A mean is over 192 evenly spread orientations, as for long grains in series. This model passed its lab check on elemental metals' films. With diffuse faces the main method differed from 16 measured rises in resistivity of thin single-crystal films, of 6 elemental metals and nearly all from one laboratory, by 39% on average (12 too low), where our limit for passing is 50%, and gave about half of the one magnet's. It differed from 12 less certain values by a factor of 1.5 on average. An earlier study of this model missed a stricter limit on more films. Lines are unchecked. No compound has a firm check."], "members": [{"member": "ScOs2 (space group P6_3/mmc)", "note": "By 295 K its mean free path is as short as 1.3 nm, or a few atomic spacings, where the Boltzmann equation is unreliable.", "r²SCAN": 95.0, "PBEsol": 81.3, "RPBE": 95.3, "r²SCAN with spin–orbit coupling": 136.0}, {"member": "YOs2 (space group P6_3/mmc)", "note": "In r²SCAN, PBEsol, RPBE and r²SCAN with spin–orbit coupling the program warned that its phonons hadn't converged with their meshes. Its lattice has imaginary harmonic phonons at 295 K in r²SCAN, of up to 2.7i meV. Whether the real crystal keeps this structure wasn't calculated. By 295 K its mean free path is as short as 1 nm, or a few atomic spacings, where the Boltzmann equation is unreliable.", "PBEsol": 83.9, "RPBE": 108.0, "r²SCAN with spin–orbit coupling": 147.0}, {"member": "LuOs2 (space group P6_3/mmc)", "note": "By 295 K its mean free path is as short as 1.2 nm, or a few atomic spacings, where the Boltzmann equation is unreliable.", "r²SCAN": 106.0, "PBEsol": 85.8, "RPBE": 105.0, "r²SCAN with spin–orbit coupling": 145.0}], "agreement": {"margin": 0.2, "all methods": {"on_each_member's_sign": {"agree": 3, "disagree": 0}, "on_each_pair's_order": {"agree": 2, "disagree": 1}}, "RPBE against PBEsol": {"on_each_member's_sign": {"agree": 3, "disagree": 0}, "on_each_pair's_order": {"agree": 2, "disagree": 1}, "mean_difference": 19.1, "mean_absolute_difference_as_percent_of_the_mean_size": 22.8, "mean_absolute_difference_in_changes_between_members_as_percent_of_their_mean_size": 224.4}, "r²SCAN with spin–orbit coupling against PBEsol": {"on_each_member's_sign": {"agree": 3, "disagree": 0}, "on_each_pair's_order": {"agree": 2, "disagree": 1}, "mean_difference": 59.0, "mean_absolute_difference_as_percent_of_the_mean_size": 70.5, "mean_absolute_difference_in_changes_between_members_as_percent_of_their_mean_size": 186.7}, "r²SCAN against PBEsol": {"on_each_member's_sign": {"agree": 2, "disagree": 0}, "on_each_pair's_order": {"agree": 1, "disagree": 0}, "mean_difference": 17.0, "mean_absolute_difference_as_percent_of_the_mean_size": 20.3, "mean_absolute_difference_in_changes_between_members_as_percent_of_their_mean_size": 144.4}}}]}